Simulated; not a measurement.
{"formula": "Ag2InGaO4", "space_group": "P-3m1", "property": "point defect", "of": {"defect": "Sr on Ag's site"}, "method": {"name": "HSE06 supercell at one k-point, with the atoms held where r²SCAN left them after a search in PBEsol, and corrected for its size", "program": "VASP 6.6.1, with our DFT code for the band gap and the permittivities, and pydefect 0.10.1 for the correction", "known_error": "Twenty donors' levels were 0.13 eV from measured ones on average, but the eight deeper than 0.1 eV were 0.3 off and the worst 1.2."}, "notes": ["Charges from +1 to −1 were calculated, in a supercell of 96 atoms whose images lie 10.8 Å apart. There, at one mean-value k-point, away from Γ, VASP relaxed nine defect structures with PBEsol, and then, with r²SCAN, the best at each charge that the defect held. A relaxation stops, often at its first step in the second functional, once it is predicted to gain under 4 meV more in the first or 8 meV in the second, and that gain is counted. One that runs out of steps may have up to 50 meV left. The size correction (after Kumagai and Oba) uses a static permittivity of 7.8 to 11.2 by axis.", "Only the nearest neighbours are listed, so longer bonds may be left out.", "A shallow level's depth isn't the hybrid's own, since the model takes its mass and permittivity from the study in r²SCAN.", "The remaining notes are on the crystal's structure and ground state.", "r²SCAN puts Cu's and Ag's filled d levels too high, so such a compound's gap is typically 0.8 to 1.5 eV too narrow, and can close."], "caution": "Some of these results are doubtful; see the notes after them.", "values": {"host_band_gap_eV": 1.75, "stable_charges": [1, 0], "transition_levels": [{"charges": "+1/0", "above_valence_band_eV": 1.7, "below_conduction_band_eV": 0.05, "kind": "shallow donor"}]}, "structure": {"cell": {"a": 3.129, "c": 12.581}, "sites": [["Ag", "2d", "1/3", "2/3", 0.2575], ["In", "1a", 0, 0, 0], ["Ga", "1b", 0, 0, 0.5], ["O", "2d", "1/3", "2/3", 0.0915], ["O", "2d", "1/3", "2/3", 0.4242]], "relaxed_in": "r²SCAN", "starting_structure": "a calculated one from the Open Quantum Materials Database"}, "ground_state": {"method": "r²SCAN", "program": "our DFT code", "energy_above_hull_meV_per_atom": 49, "magnetic_order": "none"}, "notes_on_the_results": {"notes": ["VASP then ran HSE06 on two of the defect's structures and on the perfect cell, with the atoms held. Those are the states that were stable in r²SCAN or might become so, and the hybrid hasn't tested any other charge. The valence-band top is the perfect cell's highest level, moved by r²SCAN's step from its k-point to the true top, and the gap of 1.8 eV is HSE06's by our DFT code.", "As the Fermi level rises through the gap, the defect's charge goes from +1 to 0. (+1/0) is shallow: no deeper state of its electron was found, and a hydrogen-like model with a calculated band mass of 0.33 free-electron masses binds it by roughly 0.046 eV. No negative state was found to be stable in the gap.", "Counting from the valence-band top, the study from r²SCAN's energies, in the same gap, has (+1/0) shallow, about 0.046 eV from the conduction-band bottom by a hydrogen-like model.", "At a charge of +1, it has 2 O at 2.28 to 2.32 Å, where Ag had 2 O at 2.09 Å, and lies 0.6 Å off the site.", "In HSE06 some of the charge is in a band at a charge of 0, so that state is left out.", "At a charge of −1 the extra electrons spread widely from each of the search's usual starting structures that settled in PBEsol, whose conduction band lies too low. So three distorted starting structures were relaxed again at a k-point where that band lies 0.97 eV higher. None gave a settled structure with those electrons localised in the gap. A DX centre isn't ruled out.", "These further numbers aren't settled. A state at a charge of 0 isn't counted, since some of the charge is in a band. If it is counted, then by HSE06's own states, at +1 and 0, (+1/0) lies 0.32 eV inside the conduction band. The energy of so spread an electron depends on the cell. At its one k-point, the perfect crystal's lowest empty level lies 0.56 eV above the conduction-band bottom, and the electron gains up to 0.10 eV by exchange with itself."]}, "run_times": {"this_property": ["Our DFT code, r²SCAN single point (8 atoms, 144 k-points): 5 s on 4 vCPUs (Intel Xeon 6975P-C).", "Our DFT code, HSE06 single point with band energies (8 atoms, 225 k-points, bands at 2 k-points): 49 s on 16 vCPUs (AMD EPYC).", "Our DFT code, r²SCAN single point with band energies (8 atoms, 225 k-points, bands at 4 k-points): 5 s on 4 vCPUs (Intel Xeon).", "Our DFT code, r²SCAN DFPT Γ-point phonons, permittivity and Born charges with their ground state (8 atoms, 225 k-points, further k-points of its own for the field's response): 2.6 min on 4 vCPUs (Intel Xeon Platinum 8488C).", "pydefect, finite-size charge corrections, 8 runs: 2 to 3 s each on 4 vCPUs, summing to 18 s.", "Its runs, timed or not, include those on the perfect crystal, and the semilocal search for the defect's structures."]}}